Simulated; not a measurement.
{"formula": "CaGaSi", "space_group": "P6_3/mmc", "property": "optical response and colour of a metal", "method": {"name": "r²SCAN", "program": "dft", "known_error": "In our tests on 21 metals, its reflectance near 633 nm missed the measured one by 4 percentage points in the median, but by 19 to 28 in copper, TiN and AuAl₂, and in an earlier test by 38 in VN."}, "notes": ["The spectrum is that of independent particles, without local fields or spin–orbit coupling. The free electrons' damping isn't calculated, but taken as 0.1 eV. The transitions between bands are smeared by 0.1 eV, and their lifetimes, which would smooth peaks and dips, are left out.", "A reflectance is a flat surface's at normal incidence, and the colour is that of its mirror reflection in daylight. They and ε are means over polarisations. The film is free-standing and has that mean ε, and the sunlight is AM1.5G. The sphere is far smaller than the wavelength, and a value for a range is a mean over photon energy. The dip is the lowest clear local minimum from 390 to 750 nm, and its place is only rough.", "The lowest plasmon is taken as the first energy at which ε₁ rises through zero with an ε₂ under 2, or under 5 if that zero is sharp. The strongest peak of energy loss can lie far higher. Over 8 eV ε₁ often grazes zero, so the plasmon can be many eV wide, and another zero could have counted. Its energy hasn't been tested against measurement."], "structure": {"cell": {"a": 4.104, "c": 17.701}, "sites": [["Ca", "2a", 0, 0, 0], ["Ca", "2b", 0, 0, 0.25], ["Ga", "4f", "1/3", "2/3", 0.1394], ["Si", "4f", "1/3", "2/3", 0.6152]], "relaxed_in": "r²SCAN", "starting_structure": "a calculated one from the Alexandria database"}, "values": {"unscreened_plasma_energy_of_free_electrons_eV": 3.56, "least_unscreened_plasma_energy_over_polarisations_eV": 3.36, "polarisation_of_plasmon_and_onset": "none, as they are those of the mean ε", "lowest_plasmon_eV": 13.98, "interband_onset_eV": null, "reflectance_percent": {"450 nm": 45, "550 nm": 44, "633 nm": 36, "650 nm": 35}, "permittivity_at_633_nm": {"ε1": 12, "ε2": 7.3}, "dip_in_reflectance": {"wavelength_nm": 690, "reflectance_percent": 34}, "interband_ε2": {"0.5 eV": 23, "0.75 eV": 25, "1 eV": 13, "1.25 eV": 8.0, "1.5 eV": 7.2, "2 eV": 7.7, "3 eV": 14, "5 eV": 7.6}, "colour_CIELAB": {"L*": 71, "a*": -5, "b*": -2, "C*": 5}, "sunlight_absorbed_by_an_opaque_piece_percent": 55, "daylight_through_a_10_nm_film_percent": 31, "width_of_hyperbolic_range_eV": 0.0, "absorption_of_a_small_sphere_in_water_um2_per_um3": {"400 to 700 nm": 12, "700 to 1350 nm": 9.3}, "mean_interband_ε2_from_800_to_2500_nm": 15}, "ground_state": {"method": "r²SCAN", "program": "dft", "energy_above_hull_meV_per_atom": 0, "magnetic_order": "none"}, "notes_on_the_results": {"notes": ["The free electrons' plasma energy is 3.56 eV (3.7 across c and 3.4 along c). The mean ε₁ first rises through zero at 1.21 eV, but with an ε₂ of 8.9 that is too damped to count as a plasmon. The lowest zero that is sharp, or has little loss, is the plasmon at 13.98 eV.", "Up to 8 eV, the mean ε₂ of the transitions between bands has local peaks of 27 at 0.6 eV, 20 at 2.7 eV and 19 at 3.4 eV. It is already over 1 at 0.3 eV, the lowest energy that is looked at, so no onset is given. A clear window, in which it stays under 1 just above the plasmon, is looked for only where the plasmon lies under 5 eV.", "At 633 nm, by axis, ε is 17 + 7.8i across c and 3.3 + 6.4i along c. Depending on the polarisation, it reflects 40% across c and 28% along c, a contrast of 11 points by the unrounded values.", "Between 0.5 and 5 eV, a small sphere of it in water absorbs with its most prominent peak at 1.64 eV, where its cross-section for each volume is 12 μm² per μm³ and ε is −2.2 + 6.0i for the polarisation that absorbs most. By 5 eV that cross-section has risen further, to 61. The sphere's plasmon needs ε₁ near −3.5 and a small ε₂.", "From 3.46 eV to 4.84 eV, ε₁ is negative for one polarisation and positive for another, and that is the widest of several such stretches. But to count as hyperbolic it has to be larger in size than ε₂ in both, and no such range is 0.05 eV wide. Within that stretch it comes nearest at 4.03 eV, where ε is −7.9 + 16i across c and 5.1 + 10i along c."]}, "run_times": {"this_property": ["r²SCAN single point with independent-particle optics (12 atoms, 363 k-points, 150 bands, k·p interpolation between the k-points): 1.8 min on 4 vCPUs (Intel Xeon)."]}}